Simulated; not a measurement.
{"formula": "TiS", "space_group": "P-6m2", "property": "core-level binding energy in X-ray photoemission", "of": {"line": "S 2p3/2"}, "method": {"name": "HSE06 without the valence electrons' spin–orbit coupling, with a core electron lifted to the Fermi level on one atom in a supercell of 54 atoms, and the valence electrons relaxed (ΔSCF)", "program": "dft", "known_error": "In our tests without moments, this calculation in HSE06 missed 25 measured lines of B to Ti by 0.45 eV on average, mostly on the low side."}, "notes": ["The energies are the calculation's own, with no measured line to set their scale. In the supercell, the DFT code's search for a lower state of the electrons was off. Satellites, vibrations and surfaces are left out."], "structure": {"cell": {"a": 3.266, "c": 3.212}, "sites": [["Ti", "1a", 0, 0, 0], ["S", "1d", "1/3", "2/3", 0.5]], "relaxed_in": "r²SCAN", "starting_structure": "a calculated one from the Materials Project"}, "values": {"binding_energy_from_the_fermi_level_eV": 162.6, "counted_from": "the Fermi level"}, "ground_state": {"method": "r²SCAN", "program": "dft", "energy_above_hull_meV_per_atom": 0, "magnetic_order": "none"}, "notes_on_the_results": {"notes": ["The same calculation in plain r²SCAN gives 164.46 eV. Part of that difference is the core's own, and alike in all of the element's crystals."]}, "run_times": {"this_property": ["HSE06 single point (2 atoms, 12×12×12 k-mesh): 41 s on 16 vCPUs (AMD EPYC).", "HSE06 ΔSCF core-level binding energy from a ground state and a spin-polarised core-hole run (54 atoms, 4×4×4 k-mesh): 49 min on 32 vCPUs (Intel Xeon).", "r²SCAN single point (2 atoms, 12×12×12 k-mesh): 5 s on 4 vCPUs (AMD EPYC).", "r²SCAN ΔSCF core-level binding energy from a ground state and a spin-polarised core-hole run (54 atoms, 4×4×4 k-mesh): 2.1 min on 16 vCPUs (AMD EPYC).", "Together these used 27 vCPU-hours."]}}